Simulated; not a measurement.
{"formula": "Ti2TaSi2", "space_group": "P4/mbm", "property": "plasma frequency and Fermi velocity", "method": {"name": "r²SCAN", "program": "The DFT code and BoltzTraP2 26.3.1", "known_error": "In our tests on 28 metals, its plasma frequencies missed the measured ones by 13% in the median and were mostly too high, most of all in the magnets Fe and FeSn, at 1.7 and 2.6 times the measured."}, "notes": ["BoltzTraP2 interpolated the bands from 140 irreducible k-points. The sums over the Fermi surface are at 300 K, without spin–orbit coupling. The plasma frequency is Drude's, unscreened. All electrons are taken to have one mean free path λ, which isn't calculated. Correlations that make electrons heavier are left out."], "values": {"plasma_frequency_eV": 3.46, "rms_fermi_velocity_1e5_m_per_s": 4.11, "resistivity_times_mean_free_path_1e-16_ohm_m2": 17.9, "lowest_plasma_frequency_eV": 3.11, "highest_plasma_frequency_eV": 4.05, "resistivity_times_mean_free_path_along_best_axis_1e-16_ohm_m2": 12.2, "resistivity_times_mean_free_path_along_worst_axis_1e-16_ohm_m2": 23.2}, "structure": {"cell": {"a": 6.684, "c": 3.403}, "sites": [["Ti", "4g", 0.1727, 0.6727, 0], ["Ta", "2b", 0, 0, 0.5], ["Si", "4h", 0.3739, 0.8739, 0.5]], "relaxed_in": "r²SCAN", "starting_structure": "a calculated one from the Open Quantum Materials Database"}, "ground_state": {"method": "r²SCAN", "program": "dft", "energy_above_hull_meV_per_atom": 0, "magnetic_order": "none"}, "notes_on_the_results": {"notes": ["The plasma frequency is 3.11 eV in the ab plane and 4.05 along c, with a root mean square of 3.46. On their own k-mesh, these sums have 0.41 states per eV and atom at the Fermi level.", "The resistivity times λ is 23.2 × 10⁻¹⁶ Ω m² in the ab plane and 12.2 along c, with a harmonic mean of 17.9."]}, "run_times": {"this_property": ["r²SCAN single point with band energies (10 atoms, 300 k-points, bands at 60 k-points): 16 s on 4 vCPUs (AMD EPYC).", "r²SCAN single point with band energies, 2 runs (10 atoms, 300 k-points): 4 s (bands at 140 k-points) and 10 s (bands at 320 k-points) on 16 vCPUs (AMD EPYC).", "BoltzTraP2, band interpolation and Boltzmann transport, 2 runs (10 atoms): 3 s (7 bands, 60 irreducible k-points) and 4 s (9 bands, 140 irreducible k-points) on 4 vCPUs (Intel Xeon).", "Together these used 5.3 vCPU-minutes."]}}